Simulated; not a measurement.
{"formula": "Tl(H2)(SeH)", "space_group": "P2_1/c", "property": "spin–orbit splittings at the band edges", "method": {"name": "r²SCAN with spin–orbit coupling", "program": "dft", "known_error": "In our tests on 11 semiconductors with no atom heavier than tellurium, r²SCAN's split-off energies were typically 5% under the measured ones (in Carrier and Wei, arXiv:cond-mat/0403409), while its gaps are usually too narrow, and its spin splittings have had only one test against measurement (Sakano et al., arXiv:1205.3005)."}, "notes": ["The bands, and so the gap, were made self-consistent with spin–orbit coupling, with no atom moved.", "The crystal has an inversion, which with time reversal keeps every level twofold, so no band's spins are split.", "Coordinates of k are in the reciprocal axes of the conventional cell.", "The remaining notes are on the crystal's structure and ground state.", "The gap in r²SCAN+rVV10 is typically 20 to 30% too narrow, by our tests.", "With spin–orbit coupling a gap in r²SCAN+rVV10 is usually too narrow, so it needn't be nearer the real one than the gap without."], "caution": "The crystal's structure or ground state is in some doubt; see the notes after the results.", "structure": {"cell": {"a": 6.29, "b": 7.939, "c": 7.269, "beta": 91.31}, "sites": [["Tl", "4e", 0.2579, 0.1817, 0.0081], ["H", "4e", -0.1398, 0.0402, 0.3505], ["H", "4e", -0.0302, 0.4829, 0.8208], ["H", "4e", 0.2759, 0.7793, 0.1913], ["Se", "4e", 0.5894, 0.0942, 0.7155]], "relaxed_in": "r²SCAN+rVV10", "starting_structure": "a calculated one from the Alexandria database"}, "values": {"r²SCAN_gap_without_the_coupling_eV": 2.53, "r²SCAN_gap_with_the_coupling_eV": 2.26, "valence_top_at": "near k = (0.4, 0, −0.23)", "conduction_bottom_at": "near k = (0.23, 0, 0.06)", "valence_spin_splitting_meV": 0, "valence_spin_splitting_coefficient_α_eV_Å": 0, "conduction_spin_splitting_meV": 0, "conduction_spin_splitting_coefficient_α_eV_Å": 0}, "ground_state": {"method": "r²SCAN+rVV10", "program": "dft", "energy_above_hull_meV_per_atom": 37, "magnetic_order": "none"}, "notes_on_the_results": {"notes": ["Without the coupling, neither edge is a threefold level that lies clear of the other bands, so no split-off energy is given.", "The remaining notes are on the crystal's structure and ground state.", "The crystal's relaxation moved far from the starting structure."]}, "run_times": {"this_property": ["r²SCAN single point (20 atoms, 36 k-points): 23 s on 4 vCPUs (Intel Xeon).", "r²SCAN single point (20 atoms, 108 k-points): 10 s on 16 vCPUs (Intel Xeon).", "r²SCAN single point with band energies, 3 runs (20 atoms, 36 k-points): from 7 s (bands at 30 k-points) to 18 s (bands at 76 k-points) on 16 vCPUs (Intel Xeon), summing to 38 s.", "r²SCAN+SOC single point with band energies (20 atoms, 36 k-points, with a search for the band edges over many further k-points): 19 s on 16 vCPUs (Intel Xeon).", "Together these used 19 vCPU-minutes."]}}